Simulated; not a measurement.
{"formula": "LaFeIrGe2", "space_group": "I-4m2", "property": "electric field gradients and quadrupole couplings", "method": {"name": "r²SCAN", "program": "dft", "known_error": "These runs use the DFT code's usual PAW data, as the ground state did."}, "notes": ["The gradients are for atoms at rest. Vzz is the tensor's principal value of largest size. A coupling is the size of eQVzz/h, for the isotope's tabulated quadrupole moment Q (Stone, IAEA, INDC(NDS)-0833, 2021).", "Spin–orbit coupling is left out, which can move the gradients at and beside Ir. In our tests it moved some heavy elements' by next to nothing, and Bi's in Bi₂Se₃ by over half.", "The gradients are those of the magnetic state, whose order, uneven filling of the orbitals or slight distortion can give a site a gradient or an asymmetry that the structure's symmetry forbids. Where it makes a site's atoms differ, the largest is given. An NQR line leaves out the hyperfine field of that order, which would split it.", "The remaining notes are on the crystal's structure and ground state.", "r²SCAN puts the magnetic metals Cr, Fe and Co too low in energy beside many of their compounds, so one that has been made can seem unstable, most of all where that element is among its competing phases.", "r²SCAN can give a metal moments that are too large, or that the real one lacks, and can choose the wrong order."], "caution": "Some of these results are doubtful; see the notes after them.", "structure": {"cell": {"a": 4.18, "c": 10.657}, "sites": [["La", "2a", 0, 0, 0], ["Fe", "2c", 0, 0.5, 0.25], ["Ir", "2d", 0, 0.5, 0.75], ["Ge", "4e", 0, 0, 0.3735]], "relaxed_in": "r²SCAN", "starting_structure": "a guess, made by putting other elements into a structure that a learned potential had relaxed, and scaling its cell"}, "values": {"sites": {"La": {"Vzz_1e21_V_per_m2": -7.51, "asymmetry": 0.13, "isotope": "139La", "quadrupole_coupling_size_MHz": 37.4, "highest_NQR_line_MHz": 8.0}, "Fe": {"Vzz_1e21_V_per_m2": 1.86, "asymmetry": 0.85}, "Ir": {"Vzz_1e21_V_per_m2": -0.54, "asymmetry": 0.44, "Vzz_axis": "at right angles to c", "isotope": "191Ir", "quadrupole_coupling_size_MHz": 10.7, "highest_NQR_line_MHz": 5.53}, "Ge": {"Vzz_1e21_V_per_m2": 8.15, "asymmetry": 0.22, "isotope": "73Ge", "quadrupole_coupling_size_MHz": 38.6, "highest_NQR_line_MHz": 6.41}}}, "ground_state": {"method": "r²SCAN", "program": "dft", "energy_above_hull_meV_per_atom": 77, "magnetic_order": "antiferromagnetic"}, "notes_on_the_results": {"notes": ["By Löwdin's projections in the DFT code, Ir's d orbitals hold 8.12 electrons, and dxy + dx²−y² − (dxz + dyz)/2 − dz² is −0.02, with z along the axis of Vzz. These counts move charge from anions to cations, so they compare only between sites with like neighbours, and to about 0.03 electron. A positive imbalance makes Vzz more positive, but uneven p orbitals, which aren't counted, often outweigh it.", "The gradient at Ir is less sure than the known error says.", "At La, Fe and Ge, a coarser mesh of k-points may change the gradient by up to a quarter, or by 0.04 × 10²¹ V/m² where it is small.", "Where the asymmetry is near 1, Vzz's sign and axis say little.", "The remaining notes are on the crystal's structure and ground state.", "In its magnetic order, a distortion strains the crystal by up to 0.7%, which is averaged out in the structure that is given."]}, "run_times": {"this_property": ["r²SCAN single point with electric field gradients (10 atoms, 2,160 k-points, spin-polarised): 96 s on 16 vCPUs (Intel Xeon).", "r²SCAN single point with electric field gradients on a coarser k-mesh as a check (10 atoms, 1,024 k-points, spin-polarised): 1.7 min on 16 vCPUs (Intel Xeon).", "r²SCAN single point (10 atoms, 560 k-points, spin-polarised): 81 s on 16 vCPUs (AMD EPYC).", "Together these used 75 vCPU-minutes."]}}